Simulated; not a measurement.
{"formula": "Mg4GeSi", "space_group": "P4/mmm", "property": "infrared spectrum", "method": {"name": "r²SCAN, from the harmonic vibrations at Γ and the Born charges", "program": "dft", "known_error": "In our tests of r²SCAN on 200 measured infrared and Raman lines of 41 crystals, half of the frequencies were within 1.6% and nine in ten within 7%, soft ones worst, but no intensity was compared with a measurement."}, "notes": ["Only a few kinds of bond are examined in naming a mode's motion, so it may also stretch others.", "The lines are at their harmonic, transverse frequencies. Stability away from Γ wasn't calculated. Intensities are areas, averaged over directions and for a mole of the formula as it's written. A relative one has the largest as 100, and is null where symmetry forbids the line. Brackets give the direction of the field that is absorbed. Only the main shares of the kinetic energy are given."], "caution": "The crystal's structure or ground state is in some doubt; see the notes after the results.", "values": {"infrared_active_lines": 5, "strongest_line_cm-1": 248, "its_intensity_km_per_mol": 1364, "total_intensity_km_per_mol": 3380, "highest_polar_longitudinal_frequency_cm-1": 333, "lines": [{"frequency_cm-1": 152, "symmetry": "Eu (⊥ c)", "relative_intensity": 4, "raman_active": false, "kinetic_energy": "Ge 45%, Mg 32%, Si 23%"}, {"frequency_cm-1": 156, "symmetry": "B2u", "relative_intensity": null, "raman_active": false, "kinetic_energy": "Mg 100%"}, {"frequency_cm-1": 161, "symmetry": "Eg", "relative_intensity": null, "raman_active": true, "kinetic_energy": "Mg 100%"}, {"frequency_cm-1": 199, "symmetry": "A2u (∥ c)", "relative_intensity": 17, "raman_active": false, "kinetic_energy": "Ge 63%, Mg 28%", "motion": "stretches Mg–Ge"}, {"frequency_cm-1": 248, "symmetry": "Eu (⊥ c)", "relative_intensity": 100, "raman_active": false, "kinetic_energy": "Mg 68%, Ge 17%, Si 15%", "motion": "stretches Mg–Ge"}, {"frequency_cm-1": 263, "symmetry": "B1g", "relative_intensity": null, "raman_active": true, "kinetic_energy": "Mg 100%"}, {"frequency_cm-1": 263, "symmetry": "Eg", "relative_intensity": null, "raman_active": true, "kinetic_energy": "Mg 100%"}, {"frequency_cm-1": 283, "symmetry": "A2u (∥ c)", "relative_intensity": 66, "raman_active": false, "kinetic_energy": "Si 77%, Mg 23%", "motion": "stretches Mg–Si"}, {"frequency_cm-1": 295, "symmetry": "Eu (⊥ c)", "relative_intensity": 60, "raman_active": false, "kinetic_energy": "Mg 51%, Si 48%", "motion": "stretches Mg–Si"}, {"frequency_cm-1": 344, "symmetry": "A1g", "relative_intensity": null, "raman_active": true, "kinetic_energy": "Mg 100%"}]}, "structure": {"cell": {"a": 4.491, "c": 6.352}, "sites": [["Mg", "4i", 0, 0.5, 0.2507], ["Ge", "1a", 0, 0, 0], ["Si", "1d", 0.5, 0.5, 0.5]], "relaxed_in": "r²SCAN", "starting_structure": "a calculated one from the Open Quantum Materials Database"}, "ground_state": {"method": "r²SCAN", "program": "dft", "energy_above_hull_meV_per_atom": 0, "magnetic_order": "none"}, "notes_on_the_results": {"notes": ["By symmetry, the optical modes are A1g + B1g + 2Eg, seen in Raman spectra alone; 2A2u + 3Eu, seen in infrared spectra alone; and B2u, seen in neither.", "The Born charges, as means over directions and each element's atoms, are 1.77 for Mg, −3.42 for Ge and −3.67 for Si.", "The remaining notes are on the crystal's structure and ground state.", "In r²SCAN, a gap as narrow as this crystal's is often half the real one, or less."]}, "run_times": {"this_property": ["r²SCAN DFPT Γ-point phonons, permittivity and Born charges with their ground state (6 atoms, 294 k-points, further k-points of its own for the field's response): 49 s on 16 vCPUs (Intel Xeon)."]}}